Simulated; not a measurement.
{"formula": "Cr8Co", "space_group": "I4/mmm", "property": "orbital make-up of the electronic states", "method": {"name": "r²SCAN, with Löwdin's projections of the states", "program": "our DFT code", "known_error": "In our tests on 61 crystals, our DFT code and VASP agreed within 0.05 eV on a centre and 1 point on a share nine times in ten, but another choice of orbitals often changes a share by 10 to 60% of itself, and typically moves a centre by 0.1 eV, or by 0.3 for an early metal's d and 0.7 for a metal's p."}, "notes": ["Our DFT code projects the states on free atoms' orbitals, made orthogonal by Löwdin's method, and our own script averages over energy, so counts and shares are approximate.", "A shell's centre is the mean energy of the middle 80% of its filled states, over all its element's atoms, and its marks are the means around their 10% and 90% points. Its count includes its share of the bonds, so a formally empty shell has one too.", "Energies are from the Fermi level, and states are counted down to −12 eV, or −17 for Cr 3d. A shell may have gaps between its marks, so its centre is a mean and needn't be a level. Weight in a distant band can pull a mark far out, and the centre too.", "Densities of states are of both spins, and are converged to about 5%, except beside narrow peaks and in dips. Those at the Fermi level are averaged over about 0.1 eV, so beside a steep edge they take in its tail.", "The rest of the states lies in shells that aren't named, such as most elements' outer s, or in no orbital, as between the atoms. Most metals' empty p shells aren't projected on, so their neighbours' counts and shares take in part of that weight.", "The remaining notes are on the crystal's structure and ground state.", "r²SCAN puts the magnetic metals Cr, Fe and Co too low in energy beside many of their compounds, so one that has been made can seem unstable, most of all where that element is among its competing phases.", "r²SCAN can give a metal moments that are too large, or that the real one lacks, and can choose the wrong order."], "structure": {"cell": {"a": 8.771, "c": 2.952}, "sites": [["Cr", "8h", 0.335, 0.335, 0], ["Cr", "8i", 0.3314, 0, 0], ["Co", "2a", 0, 0, 0]], "relaxed_in": "r²SCAN", "starting_structure": "a calculated one from the Alexandria database"}, "values": {"filled_shells": {"Cr 3d": {"electrons_per_atom": 5.1, "centre_eV": -2.32, "lower_mark_eV": -3.9, "upper_mark_eV": -1.1}, "Co 3d": {"electrons_per_atom": 7.8, "centre_eV": -2.14, "lower_mark_eV": -3.9, "upper_mark_eV": -0.8}}, "states_at_the_fermi_level_per_eV_per_atom": 0.53, "mean_states_per_eV_per_atom_in_ranges_from_the_fermi_level": {"−1.5 to 0 eV": 0.96, "−0.3 to 0 eV": 0.45, "0 to 0.3 eV": 0.48, "0 to 1.5 eV": 0.8}, "shares_at_the_fermi_level_percent": {"Cr 3d": 61, "Co 3d": 25, "the rest": 13}, "states_at_the_fermi_level_per_eV_per_atom_of_its_element": {"Cr 3d": 0.36, "Co 3d": 1.2}}, "ground_state": {"method": "r²SCAN", "program": "our DFT code", "energy_above_hull_meV_per_atom": 72, "magnetic_order": "antiferromagnetic"}, "notes_on_the_results": {"notes": ["Within 1.5 eV of the Fermi level the density of states, per eV and atom and averaged over about 0.1 eV, is highest (2.21) at the upper end of that range. Within 1.5 eV of the Fermi level it is lowest (0.23) at +0.50 eV."]}, "run_times": {"this_property": ["Our DFT code, r²SCAN single point with density of states (18 atoms, 192 k-points, 1,408-point k-mesh for the density of states, spin-polarised): 35 s on 16 vCPUs (AMD EPYC)."]}}